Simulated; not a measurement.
{"formula": "CeFe2Al8", "space_group": "Pbam", "property": "altermagnetism and spin splitting", "method": {"name": "r²SCAN", "program": "dft", "known_error": "Its classing of a given order agreed with a second analysis for all 137 antiferromagnets in our tests, so it is as sure as the calculated order and structure."}, "notes": ["The remaining notes are on the crystal's structure and ground state.", "r²SCAN leaves the 4f electron of trivalent Ce at the Fermi level, which can make an insulator a metal. A partly filled 4f shell has several states in r²SCAN, and a calculation can end in one that is up to 0.1 eV per atom above the lowest.", "r²SCAN can give a metal moments that are too large, or that the real one lacks, and can choose the wrong order."], "values": {"is_altermagnet": false, "largest_spin_moment_within_a_sphere_μB": 1.67, "best_other_order_less_best_altermagnet_meV_per_magnetic_atom": -15}, "structure": {"cell": {"a": 12.427, "b": 14.266, "c": 4.042}, "sites": [["Ce", "4g", 0.1602, 0.1805, 0], ["Fe", "4g", 0.032, 0.587, 0], ["Fe", "4g", 0.1482, 0.9012, 0], ["Al", "2a", 0, 0, 0], ["Al", "2d", 0, 0.5, 0.5], ["Al", "4g", 0.0925, 0.7453, 0], ["Al", "4g", 0.1679, 0.4532, 0], ["Al", "4h", 0.0247, 0.8677, 0.5], ["Al", "4h", 0.0488, 0.3205, 0.5], ["Al", "4h", 0.1589, 0.6211, 0.5], ["Al", "4h", 0.1668, 0.0065, 0.5], ["Al", "4h", 0.2324, 0.8265, 0.5]], "relaxed_in": "r²SCAN", "starting_structure": "a calculated one from the Materials Project"}, "ground_state": {"method": "r²SCAN", "program": "dft", "energy_above_hull_meV_per_atom": 0, "magnetic_order": "antiferromagnetic"}, "notes_on_the_results": {"notes": ["In the calculated order, Fe spins are parallel out to 2.61 Å, and opposed in all of the Fe1–Fe1 pairs at 4.04 Å and in all of the Fe2–Fe2 pairs at 4.04 Å. In the calculated order, Ce spins are opposed in all of the Ce–Ce pairs at 4.04 Å. An element's sites are numbered as they come in the structure. The real crystal's pattern can be another.", "It isn't an altermagnet, since a translation takes one spin's atoms to the other's, which makes the two spins' bands the same at every k-point. Of the orders that were searched, the best altermagnet lies 15 meV per Ce or Fe atom higher. That compares the best order of each sort on the structure and k-points of the search's rougher runs, and so leaves out what each gains by relaxing."]}}